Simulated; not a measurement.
{"formula": "Ag3Sn2Si3P6", "space_group": "I-43m", "property": "point defect", "of": {"defect": "P vacancy"}, "method": {"name": "r²SCAN supercell at one k-point, searched from several starting structures in PBEsol, corrected for its size, and set against HSE06's band edges", "program": "VASP 6.6.1, with our DFT code for the band edges and the permittivity, and pydefect 0.10.1 for the correction", "known_error": "This sort of defect wasn't checked systematically, but donors' levels deeper than 0.1 eV were 0.4 eV from measured ones on average, and anion vacancies' 0.6 eV; formation energies were 0.5 eV off for Schottky and Frenkel pairs, nearly all in halides, and a like calculation of neutral oxygen vacancies was 0.8 eV off."}, "notes": ["Charges from +3 to −3 were calculated, in a supercell of 56 atoms whose images lie 10.4 Å apart. There, at one mean-value k-point, away from Γ, VASP relaxed 22 defect structures with PBEsol, and then, with r²SCAN, the best at each charge that the defect held. A relaxation stops, often at its first step in the second functional, once it is predicted to gain under 4 meV more in the first or 8 meV in the second, and that gain is counted. One that runs out of steps may have up to 50 meV left. The size correction (after Kumagai and Oba) uses a static permittivity of 19.6, from our DFT code's perturbation theory with r²SCAN. That functional gives this crystal a direct gap of only 0.40 eV, so the permittivity is a rough one, from a coarse k-mesh that avoids the points of high symmetry."], "caution": "Some of these results are doubtful; see the notes after them.", "values": {"host_band_gap_eV": 0.51, "stable_charges": [0, -1, -2, -3], "transition_levels": [{"charges": "0/-1", "above_valence_band_eV": 0.02, "below_conduction_band_eV": 0.49, "kind": "shallow acceptor"}, {"charges": "-1/-2", "above_valence_band_eV": 0.09, "below_conduction_band_eV": 0.42}, {"charges": "-2/-3", "above_valence_band_eV": 0.18, "below_conduction_band_eV": 0.33}], "formation_energy_with_fermi_level_at_valence_band_top_eV": {"0": 1.76, "-1": 1.79, "-2": 1.88, "-3": 2.06}, "formation_energy_with_fermi_level_in_mid_gap_eV": 1.3, "growth_for_these_energies": {"favours_the_defect": "most", "chemical_potentials_from_elements_at_0_K_eV": {"P": -0.39}, "in_equilibrium_with": ["elemental Ag", "elemental Si", "elemental Sn"]}, "opposite_growth": {"chemical_potentials_from_elements_at_0_K_eV": {"P": -0.02}, "in_equilibrium_with": ["solid Ag₃SnP₇ from the Materials Project", "solid SiP₂ from the Materials Project", "solid SnP from our own calculations"], "adds_to_formation_energy_eV": 0.37}, "unpaired_electrons": {"-1": 0, "-2": 1, "-3": 0}}, "structure": {"cell": {"a": 10.407}, "sites": [["Ag", "12e", 0.1966, 0, 0], ["Sn", "8c", 0.2053, 0.2053, 0.2053], ["Si", "12d", 0.25, 0.5, 0], ["P", "24g", 0.1257, 0.1257, 0.6266]], "relaxed_in": "r²SCAN", "starting_structure": "a measured one from the Crystallography Open Database"}, "ground_state": {"method": "r²SCAN", "program": "our DFT code", "energy_above_hull_meV_per_atom": 0, "magnetic_order": "none"}, "notes_on_the_results": {"notes": ["Aligned by the mean electrostatic potential, HSE06's valence-band top lies 0.08 eV below r²SCAN's, and its conduction-band bottom 0.06 eV above r²SCAN's, whose gap is 0.36 eV with the supercell's settings. These values leave out spin–orbit coupling, which hardly changes the ground state's gap. Unless it is said below, a deep level stays put while those edges move, so its depth changes by that edge's shift.", "The level (0/−1) is shallow: no deeper state of its hole was found by a search that began in PBEsol, and a hydrogen-like model with a calculated band mass of 0.67 free-electron masses binds it by roughly 0.024 eV. At a charge of −1 and −2 the hole has a wide orbital made of the band's own states, so that hole's energy is counted from the valence-band top, and moves with it from r²SCAN to HSE06.", "At a charge of −1, one Sn atom nearby moves 2.2 Å, into the empty site, and then has 2 Si at 2.66 Å, 1 Ag at 2.75 Å and 2 P at 2.89 Å. At a charge of −2, with one unpaired electron and 34% of the atoms' spin on one Sn, one Sn atom nearby moves 2.0 Å, into the empty site, and then has 2 Si at 2.64 Å, 1 Ag at 2.79 Å and 2 P at 2.92 Å. At a charge of −3, one Sn atom nearby moves 1.7 Å towards the site, and then has 2 Si at 2.66 Å, 2 P at 2.89 Å and 1 Ag at 2.92 Å.", "The following capture's numbers are only for information, and aren't settled, since a carrier has a wide orbital, which so small a cell confines. At a charge of −2 the defect can capture an electron from the conduction-band bottom, which frees 0.33 eV. The atoms then move, by 5.9 amu^½ Å in mass-weighted distance, and give 0.22 eV to phonons, so the emission peaks at 0.11 eV. Of that relaxation, 0.06 eV is the correction for the cell's size, mostly for the ions' polarisation beyond it. The motion and its forces are only those within the cell. By the forces that set off that motion, the phonons' mean energy is 23 meV, and so the Huang–Rhys factor is 9.5. That makes the band 0.17 eV wide at half its height in the cold, and 0.26 eV at 300 K. The two states' parabolas cross 0.01 eV up, which is the classical barrier to capture without light. Any error in HSE06's gap passes into these energies.", "With the Fermi level at the valence-band top, the formation energy is 2.39 eV at a charge of +1. By these runs that charge is never stable, and in a larger cell the defect may not keep it.", "The charge −2 is stable by only 0.05 eV, which is within this method's error, so it may not be stable at all. At a charge of −1 and −2 it has in effect become Sn on P's site beside a vacancy of Sn. No barrier to that change was calculated, so a plain vacancy may persist, with other levels. Only the nearest neighbours are listed, so longer bonds may be left out.", "The remaining notes are on the crystal's structure and ground state.", "In r²SCAN, a gap as narrow as this crystal's is often half the real one, or less."]}, "run_times": {"this_property": ["Our DFT code, r²SCAN single point (28 atoms, 3×3×3 k-mesh): 10 s on 4 vCPUs (Intel Xeon 6975P-C).", "Our DFT code, HSE06 single point with band energies (28 atoms, 3×3×3 k-mesh, bands at 2 k-points): 2.4 min on 16 vCPUs (AMD EPYC).", "Our DFT code, r²SCAN single point with band energies (28 atoms, 32 k-points, bands at 4 k-points): 20 s on 4 vCPUs (AMD EPYC 9R45).", "Our DFT code, r²SCAN DFPT permittivity and Born charges with their ground state (28 atoms, 3×3×3 k-mesh): 5.4 min on 16 vCPUs (AMD EPYC).", "Our DFT code, r²SCAN DFPT Γ-point phonons with their ground state (28 atoms, 3×3×3 k-mesh): 3.0 min on one H100 GPU.", "pydefect, finite-size charge corrections, 26 runs: 2 to 4 s each on 4 vCPUs, summing to 55 s.", "Its runs, timed or not, include those on the perfect crystal, and any on an element, but not those behind its hull of competing phases."]}}